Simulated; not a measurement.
{"formula": "TaWSe4", "space_group": "Pm", "property": "Bader charges", "method": {"name": "r²SCAN+rVV10, with Bader's analysis of the density", "program": "our DFT code", "known_error": "In our tests on over 100 crystals, our DFT code's and VASP's mean charges of an element differed by 0.01 e in the median, and by about 0.3 e at most, in perchlorates, where our DFT code's match a calculation with all the electrons."}, "notes": ["Sites are numbered by element in the order of the structure's list, and are given only where an element's atoms differ by 0.05 e or more.", "A Bader charge is not an oxidation state: in a salt it's usually smaller, and in an alloy it also counts how the atoms share the space.", "Our own script averages the atoms' charges, and gives any maximum of the density on a bond between two like atoms of a non-metal or metalloid to those atoms.", "The values leave out spin–orbit coupling.", "The remaining notes are on the crystal's structure and ground state.", "With spin–orbit coupling a gap in r²SCAN+rVV10 is usually too narrow, so it needn't be nearer the real one than the gap without.", "r²SCAN+rVV10 can choose the wrong magnetic order, or give one to a crystal that really has none."], "caution": "The crystal's structure or ground state is in some doubt; see the notes after the results.", "structure": {"cell": {"a": 5.863, "b": 3.383, "c": 6.744, "beta": 106.97}, "sites": [["Ta", "1a", 0, 0, 0], ["W", "1b", 0.4828, 0.5, 0.9997], ["Se", "1a", 0.5702, 0, 0.7479], ["Se", "1a", 0.739, 0, 0.2515], ["Se", "1b", 0.0718, 0.5, 0.7375], ["Se", "1b", 0.2479, 0.5, 0.2614]], "relaxed_in": "r²SCAN+rVV10", "starting_structure": "a calculated one from the Open Quantum Materials Database"}, "values": {"mean_charges_e": {"Ta": 1.65, "W": 1.16, "Se": -0.7}, "charges_of_unlike_sites_e": {"Se1": -0.67, "Se2": -0.67, "Se3": -0.74, "Se4": -0.73}, "mean_basin_volumes_Å3": {"Ta": 13.4, "W": 14.9, "Se": 24.9}}, "ground_state": {"method": "r²SCAN+rVV10", "program": "our DFT code", "energy_above_hull_meV_per_atom": 12, "magnetic_order": "antiferromagnetic"}, "notes_on_the_results": {"notes": ["The remaining notes are on the crystal's structure and ground state.", "The crystal's relaxation began in space group Amm2 with 6 atoms in the primitive cell, and didn't keep that symmetry.", "Another structure of this formula, one from our own calculations in space group Pm too but with its atoms arranged differently, lies 12 meV per atom below the crystal.", "In r²SCAN+rVV10, a gap as narrow as this crystal's is often half the real one, or less."]}, "run_times": {"this_property": ["Our DFT code, r²SCAN+rVV10 single point with Bader charges (12 atoms, 384 k-points, spin-polarised): 3.9 min on 16 vCPUs (AMD EPYC)."]}}